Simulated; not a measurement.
{"formula": "Mg9Sn5", "space_group": "R-3", "property": "Bader charges", "method": {"name": "r²SCAN, with Bader's analysis of the density", "program": "our DFT code", "known_error": "In our tests on over 100 crystals, our DFT code's and VASP's mean charges of an element differed by 0.01 e in the median, and by about 0.3 e at most, in perchlorates, where our DFT code's match a calculation with all the electrons."}, "notes": ["Sites are numbered by element in the order of the structure's list, and are given only where an element's atoms differ by 0.05 e or more.", "A Bader charge is not an oxidation state: in a salt it's usually smaller, and in an alloy it also counts how the atoms share the space.", "Our own script averages the atoms' charges, and gives any maximum of the density on a bond between two like atoms of a non-metal or metalloid to those atoms.", "Electrons between the atoms, as in an electride, count as an atom's unless the density has a maximum there.", "The values leave out spin–orbit coupling."], "caution": "The crystal's structure or ground state is in some doubt; see the notes after the results.", "values": {"mean_charges_e": {"Mg": 1.49, "Sn": -2.68}, "charges_of_unlike_sites_e": {"Sn1": -2.06, "Sn2": -2.05, "Sn3": -3.1}, "mean_basin_volumes_Å3": {"Mg": 8.2, "Sn": 52.5}}, "structure": {"cell": {"a": 13.19, "c": 13.382}, "sites": [["Mg", "18f", 0.0729, 0.2385, 0.083], ["Mg", "18f", 0.078, 0.239, 0.4152], ["Mg", "18f", 0.0786, 0.2254, 0.7514], ["Sn", "6c", 0, 0, 0.134], ["Sn", "6c", 0, 0, 0.3646], ["Sn", "18f", 0.0005, 0.3386, 0.2499]], "relaxed_in": "r²SCAN", "starting_structure": "a calculated one from the Materials Project"}, "ground_state": {"method": "r²SCAN", "program": "our DFT code", "energy_above_hull_meV_per_atom": 42, "magnetic_order": "none"}, "notes_on_the_results": {"notes": ["The remaining notes are on the crystal's structure and ground state.", "The crystal's relaxation began in space group R3 with 28 atoms in the primitive cell, and ended within 0.03 Å of the higher symmetry of space group R-3.", "The ground state's bands, in r²SCAN, touch or overlap only slightly, and that functional can close a real gap."]}, "run_times": {"this_property": ["Our DFT code, r²SCAN single point with Bader charges (28 atoms, 81 k-points): 34 s on 16 vCPUs (AMD EPYC)."]}}